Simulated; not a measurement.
{"material": "amorphous Al₇₄B₂₆ oxide", "family": "silicate glasses and oxynitrides", "design": {"base": "Al", "second": "B", "second_percent": 26, "third": null, "third_percent": 0, "fourth": null, "fourth_percent": 0, "nitrogen": 0}, "nominal_atomic_percent": {"Al": 29.6, "B": 10.4, "O": 60.0}, "method": "The learned potential PET-MAD-S 1.6 cooled 6 melts of about 100 atoms (starting temperature 3400 to 3700 K) at 93 to 100 K/ps, with its pressure corrected to DFT's, to 45% of their starting temperature, and then to 300 K in a few ps. r²SCAN+rVV10 then relaxed each glass's atoms and volume at 0 K. Springs kept the hot anions from pairing. So fast a quench leaves more disorder than a real glass has, and the composition may really crystallise or unmix. VASP then calculated the cells in r²SCAN+rVV10 at one k-point, without spin. A cell counts as relaxed if no force is over 0.15 eV/Å. A learned potential proposes how the ions follow a strain or a field, and directions in which it slides are pinned. That can leave one cell's modulus a fifth too high. The moduli are Voigt's averages, an upper bound. Neighbours are counted within 1.32 times the cation's usual distance to its three nearest anions, and their means are over the cations. The mean bond length averages each kind of bond's median. The formation energy is from the elements' crystals and molecules, whose runs had their own cutoff and k-meshes, with no correction. The electrons' responses are plain r²SCAN's. The spectrum is of independent electrons on a finer mesh, with the empty bands raised by HSE06's shift. Tauc's line is fitted where α is 30,000 to 200,000 per cm, and no gap is given where it ends well below the cells' lowest transitions. The index is at 633 nm, from ε∞ in a finite field, with that spectrum's dispersion.", "check_against_measurements": {"summary": "Against measurements on dense films and bulk glasses of oxides and oxynitrides, this method's mean error, and its root-mean-square error in a change, were: density 1% low and 5% (45 cases); Young's modulus 18% low and 21% (29 cases); index 1% high and 3% (34 cases); dielectric constant κ 3% low and 37% (76 cases); Tauc gap 13% low and 23% (31 cases, and 1 with no value). Over amorphous materials of all sorts, they were 1% high and 2% for 50 bond lengths, and 1% high and 13% for 53 coordination numbers. No formation energy or thermal conductivity was compared.", "properties": {"density": {"bar": "met", "least_change_taken_as_resolved": "12%"}, "Young's modulus": {"bar": "missed, with an error in a change of 21% (23% among films), against a bar of 11% and 64% for predicting no change", "least_change_taken_as_resolved": "26%"}, "refractive index": {"bar": "missed, with an error in a change of 4.1% among films, against a bar of 3.5% and 19% for predicting no change", "least_change_taken_as_resolved": "7%"}, "dielectric constant κ": {"bar": "missed, with an error in a change of 37% (45% among films), against a bar of 15% and 90% for predicting no change", "least_change_taken_as_resolved": "57%"}, "Tauc gap": {"bar": "missed, with an error in a change of 23%, against a bar of 9% and 39% for predicting no change", "least_change_taken_as_resolved": "26%"}, "mean bond length": {"bar": "missed, with an error in a change of 2.7% among films, against a bar of 2% and 22% for predicting no change", "least_change_taken_as_resolved": "4%"}, "mean coordination number": {"bar": "missed, with an error in a change of 13% (15% among films), against a bar of 10% and 69% for predicting no change", "least_change_taken_as_resolved": "17%"}}}, "density_g_per_cm3": {"mean": 2.928, "standard_error": 0.052, "cells": 6}, "youngs_modulus_gpa": {"mean": 144.699, "standard_error": 9.341, "cells": 6}, "refractive_index": {"mean": 1.641, "standard_error": 0.013, "cells": 4}, "static_dielectric_constant": {"mean": 7.067, "standard_error": 0.408, "cells": 4}, "tauc_gap_ev": {"mean": 5.997, "standard_error": 0.079, "cells": 4}, "mean_coordination": {"mean": 4.262, "standard_error": 0.063, "cells": 6}, "mean_bond_length_angstrom": {"mean": 1.731, "standard_error": 0.003, "cells": 6}, "formation_energy_ev_per_atom": {"mean": -3.033, "standard_error": 0.005, "cells": 6}, "reuss_lower_bound_on_youngs_modulus_gpa": 139.516, "neighbours": {"Al": {"O": {"number": 4.624, "median_distance_angstrom": 1.814}}, "B": {"O": {"number": 3.226, "median_distance_angstrom": 1.392}}, "O": {"Al": {"number": 2.286, "median_distance_angstrom": 1.814}, "B": {"number": 0.556, "median_distance_angstrom": 1.392}}}, "spectrum": {"note": "Near and below the gap it includes the defect states that so fast a quench leaves.", "photon_energy_ev": [5.0, 5.5, 6.0, 6.5, 7.0, 7.5, 8.0, 8.5, 9.0], "epsilon_2": [0.0, 0.0, 0.013, 0.07, 0.17, 0.326, 0.524, 0.735, 0.974]}, "notes_on_the_results": {"remarks": ["HSE06's highest filled and lowest empty levels at Γ, which may be a defect's, lie 5.68, 5.83, 5.70, 5.78 eV apart in the cells. It puts the six levels on each side of the gap 1.14 eV further apart, on average, than r²SCAN does.", "Tauc's line is fitted to the cells' mean r²SCAN spectrum of independent electrons, raised by that much, where α is 30,000 to 200,000 cm⁻¹. α first reaches 10,000 cm⁻¹ at 6.45 eV and 100,000 cm⁻¹ at 7.90 eV.", "The cells' own indices are 1.604, 1.643, 1.655, 1.662, and those cells' mean density is 2.940 g/cm³."]}, "run_times": ["melt and quench on the learned potential PET-MAD-S 1.6 (with VASP's single points, to correct its pressure), 6 runs (100 atoms): 2,738 to 7,703 s each on 4 vCPUs (AMD EPYC, Intel Xeon).", "r²SCAN+rVV10 relaxation in VASP, 6 runs (100 atoms): 159 to 470 s each on 16 vCPUs (AMD EPYC, Intel Xeon).", "r²SCAN response to a field in VASP, 4 runs (100 atoms): 273 to 833 s each on 16 vCPUs (AMD EPYC, Intel Xeon).", "r²SCAN+rVV10 force constants in VASP, 4 runs (100 atoms): 369 to 530 s each on 16 vCPUs (AMD EPYC, Intel Xeon).", "r²SCAN+rVV10 elastic constants in VASP, 6 runs (100 atoms): 475 to 776 s each on 16 vCPUs (AMD EPYC, Intel Xeon).", "HSE06 levels in VASP, 4 runs (100 atoms): 90 to 142 s each on 16 vCPUs (AMD EPYC, Intel Xeon).", "r²SCAN optical spectrum in VASP, 4 runs (100 atoms): 263 to 770 s each on 16 vCPUs (AMD EPYC, Intel Xeon)."]}